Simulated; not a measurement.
{"what": "The passage of one Zr atom through monolayer 1H-MoSe₂ with two neighbouring empty Se columns.", "series": ["Metals through monolayer 1H-MoSe₂ with two neighbouring empty Se columns (the metal changes)", "Zr through openings in monolayer 1H-MoSe₂ (the opening changes)"], "method": "Plane-wave PAW DFT in our DFT code, with a smooth cutoff about 450 eV, Gaussian smearing of 0.01 eV, a dipole correction and a search for lower electronic states at each minimum and top. Structures, and every value that names no other method, are from r²SCAN+rVV10 on Γ alone, at its own lattice constant. The values of HSE06+rVV10, rev-vdW-DF2, RPBE are single points at those structures, and not their own minima or saddles. HSE06's rVV10 has our DFT code's own fitted damping. RPBE has no dispersion. Each value under energies includes the change that r²SCAN+rVV10 gave on a Γ-centred 3×3 k-mesh. The periodic cell is neutral, with one guest, and the sheet free-standing, with no substrate, metal film or field. Energies are static, with no zero-point or thermal terms, and with collinear spin and no spin–orbit coupling.", "search": "The learned potential PET-MAD-S 1.6 proposed the structures: it dropped the atom on up to ten spots of each face (or of one, where they're alike) and put it at 16 random places in the sheet, all within 3.1 Å of the defect's middle, and relaxed 14 ways through, of which 3 had their minima relaxed in DFT. The minima and tops given here were then relaxed in r²SCAN+rVV10, with every atom free and the cell fixed, the tops by a climbing elastic band. The atom was also dropped into the widest channel in r²SCAN+rVV10 itself. The path is the lowest over all those hops, which may be joined through copies by symmetry. Hops that looked far lower than the highest weren't climbed. No search was made for a path on which one of the sheet's atoms goes on in the guest's place, so a lower route may exist. The landings and the path were chosen on the coarser k-mesh. In choosing the deepest minimum, one more within 0.15 eV of the lowest was also compared on the finer one.", "lab_check": "The barriers are unchecked, as we found no measured one for a metal's passage through a known opening. Against related measurements, mostly on supported sheets or bulk crystals, r²SCAN+rVV10 missed two of our marks. Taking a top under the free atom's energy plus 0.3 eV as passable, it gave 4 of 5 reported outcomes (3 of them inferred with DFT's help), but not the only one that was blocked, Au at bilayer silica. For K on graphene it gave a binding 46% (0.46 eV) stronger, and a height just over 7% lower, than those on graphite, against marks of 25% and 7%. It met our marks on 6 bond lengths in graphene's holes (1.2% off on average; 4 are EXAFS fits of N-doped carbon powders) and on adatoms' sites and magnetism (5 of 6 right, but not Co's site).", "known_errors": "The search can miss a lower path or minimum. A second one, with other random starts and twice the effort, moved 5 of 58 random cases' barriers by over 0.1 eV: one down by 0.4 eV (53%), and four up by 8 to 14%. Another learned potential led DFT to a barrier over 0.1 eV lower in 2 of 27 (by 4 to 5%), and to such a deeper minimum in 1 of 28 (by 7% of its binding). Cells about twice as large moved 10 barriers by 0.05 eV on average (1.5% of their mean, but 45% of the smallest), and their binding energies by up to 7%, though the cases that depend most on the k-mesh weren't among them. In 4 cases VASP, on the same structures, differed by up to 0.02 eV in the barrier (at most 8%) and up to 0.13 eV in the binding energy (29% of that one).", "definitions": "A minimum counts if the guest has pulled none of the sheet's atoms from its place and lies within 3.9 Å of the defect's axis, or else only where no other was found. A landing is the lowest such one that an atom dropped from that side relaxed into, which can lie within the sheet, or at which the proposed paths stopped at over 2.2 Å from the middle on that side, if the way from there has the same top. A barrier is the path's top over that landing, so it leaves out the energy to get away again afterwards. The binding energy is the free atom's and the empty sheet's, less that of the deepest minimum that counts, which needn't lie on the path. A height is over the sheet's middle plane, as that lies about the atom. The solid metal is hcp Zr.", "empty_sheet": {"cell": "Mo27Se50", "unstrained_lattice_constant_A": 3.304, "faces_are_alike": true, "widest_straight_channel_radius_to_the_nuclei_A": 2.0, "cell_moment_muB": {"r²SCAN+rVV10": 0.0, "HSE06+rVV10": 0.0, "rev-vdW-DF2": 0.0, "RPBE": 0.0}, "highest_filled_and_lowest_empty_level_from_the_upper_vacuum_eV": {"r²SCAN+rVV10": [-5.41, -4.77], "HSE06+rVV10": [-5.7, -4.52]}, "about": "This is the lowest form that was found from starts near the plain cut. One whose atoms have hopped to other sites could be lower.", "largest_move_as_the_opening_relaxed_A": 1.86}, "free_atom_moment_muB": {"r²SCAN+rVV10": 4.0, "HSE06+rVV10": 4.0, "rev-vdW-DF2": 2.0, "RPBE": 2.0}, "outcome": "In r²SCAN+rVV10 the opening holds the atom 4.4 eV more tightly than the perfect sheet does, so getting away costs more than passing. In its deepest minimum the guest has taken the site of one Mo, which it has pushed 1.9 Å away. That minimum still counts, as that atom keeps at least half of its bonds.", "energies": {"barrier_from_above_eV": {"r²SCAN+rVV10": 0.75, "HSE06+rVV10": 0.5, "rev-vdW-DF2": 0.68, "RPBE": 0.82}, "binding_energy_eV": {"r²SCAN+rVV10": 6.75, "HSE06+rVV10": 7.37, "rev-vdW-DF2": 6.99, "RPBE": 5.99}, "top_over_the_free_atom_eV": {"r²SCAN+rVV10": -5.92, "HSE06+rVV10": -6.54, "rev-vdW-DF2": -6.23, "RPBE": -5.15}, "top_over_the_deepest_minimum_eV": {"r²SCAN+rVV10": 0.83, "HSE06+rVV10": 0.83, "rev-vdW-DF2": 0.76, "RPBE": 0.84}, "deepest_minimum_over_the_solid_metal_eV": {"r²SCAN+rVV10": -0.79}, "top_over_the_solid_metal_eV": {"r²SCAN+rVV10": 0.04}, "deepest_minimum_over_an_adatom_on_the_perfect_sheet_eV": {"r²SCAN+rVV10": -4.37, "HSE06+rVV10": -4.8, "rev-vdW-DF2": -4.42, "RPBE": -4.1}, "top_over_an_adatom_on_the_perfect_sheet_eV": {"r²SCAN+rVV10": -3.54, "HSE06+rVV10": -3.96, "rev-vdW-DF2": -3.65, "RPBE": -3.27}}, "agreement": {"barrier_from_above": "The 4 functionals span 0.32 eV (43% of r²SCAN+rVV10's value), and agree on the sign.", "binding_energy": "The 4 functionals span 1.38 eV (20% of r²SCAN+rVV10's value), and agree on the sign.", "top_over_the_free_atom": "The 4 functionals span 1.39 eV (23% of r²SCAN+rVV10's value), and agree on the sign."}, "rates": {"about": "log₁₀ of the passages a second of an atom at the upper landing, by Arrhenius's law with an assumed, and not calculated, attempt frequency of 10¹³ per second. It leaves out getting away on the far side, and the atom's leaving by easier ways.", "at_100_C": {"r²SCAN+rVV10": 2.9, "HSE06+rVV10": 6.2, "rev-vdW-DF2": 3.8, "RPBE": 1.9, "spread_in_decades": 4.3}, "at_400_C": {"r²SCAN+rVV10": 7.4, "HSE06+rVV10": 9.3, "rev-vdW-DF2": 7.9, "RPBE": 6.9, "spread_in_decades": 2.4}}, "landing_from_above": {"height_A": 1.82, "nearest_neighbours_A": {"Mo": [2.65, 2.73], "Se": [2.65, 2.68, 2.78]}, "guest_hirshfeld_moment_muB": 0.0, "guest_bader_charge_e": 1.39, "largest_move_of_a_sheet_atom_A": 0.34, "cell_moment_muB": {"r²SCAN+rVV10": 0.0, "HSE06+rVV10": 0.0, "rev-vdW-DF2": 0.0, "RPBE": 0.0}, "highest_filled_and_lowest_empty_level_from_the_upper_vacuum_eV": {"r²SCAN+rVV10": [-5.03, -4.6], "HSE06+rVV10": [-5.29, -4.45]}}, "deepest_minimum": {"height_A": 0.37, "nearest_neighbours_A": {"Mo": [2.56, 2.93, 3.01, 3.32, 3.45], "Se": [2.64, 2.8, 2.84, 2.88]}, "guest_hirshfeld_moment_muB": 0.0, "guest_bader_charge_e": 1.56, "sheet_bonds_opened": ["Mo–Se from 2.53 to 4.36 Å", "Mo–Se from 2.53 to 4.33 Å"], "sheet_bonds_made": ["Mo–Se from 3.78 to 2.68 Å", "Mo–Se from 4.20 to 2.80 Å"], "largest_move_of_a_sheet_atom_A": 1.89, "cell_moment_muB": {"r²SCAN+rVV10": 0.0, "HSE06+rVV10": 0.0, "rev-vdW-DF2": 0.0, "RPBE": 0.0}, "highest_filled_and_lowest_empty_level_from_the_upper_vacuum_eV": {"r²SCAN+rVV10": [-5.39, -4.87], "HSE06+rVV10": [-5.71, -4.77]}}, "top_of_the_path": {"height_A": 0.8, "nearest_neighbours_A": {"Mo": [2.45, 2.72, 3.14, 3.19], "Se": [2.72, 2.74, 2.93]}, "guest_hirshfeld_moment_muB": 0.2, "guest_bader_charge_e": 1.44, "largest_move_of_a_sheet_atom_A": 0.55, "cell_moment_muB": {"r²SCAN+rVV10": 0.0, "HSE06+rVV10": 0.0, "rev-vdW-DF2": 0.0, "RPBE": 0.0}, "highest_filled_and_lowest_empty_level_from_the_upper_vacuum_eV": {"r²SCAN+rVV10": [-4.94, -4.65], "HSE06+rVV10": [-5.25, -4.53]}, "energy_of_bending_the_sheet_alone_eV": 0.91}, "path": {"about": "From above to below, in r²SCAN+rVV10, without the finer mesh. Energies count from the landing from above, and the images' include the smearing's entropy.", "steps": [{"minimum_eV": 0.0, "height_A": 1.82, "nearest_neighbours_A": {"Mo": [2.65, 2.73], "Se": [2.65, 2.68, 2.78]}}, {"hop": "climbed", "top_eV": 0.77, "images_height_A": [1.82, 1.64, 1.48, 0.8, 0.28, 0.0], "images_eV": [0.0, 0.19, 0.26, 0.77, 0.53, 0.43], "images_cell_moment_muB": [0.0, 0.0, 0.0, 0.0, 0.0, 0.0]}, {"minimum_eV": 0.43, "height_A": 0.0, "nearest_neighbours_A": {"Mo": [2.34, 2.57, 3.09, 3.09], "Se": [2.82, 2.82, 2.85, 2.85]}}, {"hop": "climbed", "top_eV": 0.77, "images_height_A": [0.0, -0.8, -1.35, -1.58, -1.68, -1.82], "images_eV": [0.43, 0.77, 0.38, 0.2, 0.12, 0.0], "images_cell_moment_muB": [0.0, 0.0, 0.0, 0.0, 0.0, 0.0]}, {"minimum_eV": 0.0, "height_A": -1.82, "nearest_neighbours_A": {"Mo": [2.65, 2.73], "Se": [2.65, 2.68, 2.78]}}], "crosses_this_far_from_the_axis_A": 3.1, "higher_paths_tops_eV": [1.24, 1.3]}, "structures": {"about": "Cartesian positions in Å, from r²SCAN+rVV10, of the guest and of 24 of the sheet's atoms about its way.", "cell": [[14.866, 8.583, 0.0], [-14.866, 8.583, 0.0], [0.0, 0.0, 17.0]], "empty": ["Mo 2.14 -0.85 0.00", "Se 3.93 -1.35 1.68", "Se 3.93 -1.35 -1.68", "Se -3.90 1.49 -1.64", "Mo 5.65 -0.39 0.00", "Mo -0.38 -0.86 0.00", "Mo -2.23 2.57 0.00", "Se -2.41 4.35 1.70", "Se -2.41 4.35 -1.70", "Mo 0.11 2.32 0.00", "Se 0.83 0.56 1.72", "Se 0.83 0.56 -1.72", "Mo -0.78 5.26 0.00", "Se 0.81 4.11 1.64", "Se 0.81 4.11 -1.64", "Mo 4.16 2.47 0.00", "Se 5.73 1.48 1.66", "Se 5.73 1.48 -1.66", "Mo 2.55 5.16 0.00", "Se 4.18 4.30 1.67", "Se 4.18 4.30 -1.67", "Mo 0.88 -3.24 0.00", "Se -2.21 -1.35 1.67", "Se -2.21 -1.35 -1.67"], "landing_from_above": ["Zr 3.14 1.19 1.83", "Mo 2.20 -0.63 0.02", "Se 4.03 -1.30 1.79", "Se 3.94 -1.29 -1.64", "Se -3.91 1.49 -1.65", "Mo 5.74 -0.39 0.01", "Mo -0.38 -0.96 -0.02", "Mo -2.24 2.56 0.00", "Se -2.43 4.35 1.70", "Se -2.42 4.36 -1.70", "Mo 0.08 2.29 0.03", "Se 0.53 0.56 1.88", "Se 0.78 0.54 -1.72", "Mo -0.79 5.26 0.01", "Se 0.81 4.11 1.66", "Se 0.79 4.09 -1.62", "Mo 4.40 2.45 -0.12", "Se 5.90 1.48 1.69", "Se 5.91 1.40 -1.76", "Mo 2.51 5.13 -0.01", "Se 4.14 4.23 1.65", "Se 4.14 4.33 -1.74", "Mo 0.78 -3.21 0.02", "Se -2.25 -1.38 1.64", "Se -2.22 -1.39 -1.70"], "deepest_minimum": ["Zr -0.54 -0.19 0.36", "Mo 2.35 -0.91 -0.12", "Se 3.99 -1.48 1.67", "Se 4.07 -1.49 -1.75", "Se -3.91 1.53 -1.58", "Mo 5.67 -0.48 0.00", "Mo 0.28 -1.67 -1.57", "Mo -2.22 2.65 0.03", "Se -2.45 4.41 1.73", "Se -2.47 4.40 -1.68", "Mo 0.22 2.60 -0.07", "Se 1.80 1.10 1.44", "Se 1.09 0.73 -1.77", "Mo -0.86 5.37 0.01", "Se 0.69 4.25 1.70", "Se 0.70 4.32 -1.74", "Mo 3.92 2.29 0.05", "Se 5.63 1.42 1.65", "Se 5.63 1.44 -1.60", "Mo 2.41 5.19 0.02", "Se 4.03 4.20 1.67", "Se 4.05 4.18 -1.59", "Mo 1.06 -3.37 0.03", "Se -2.39 -1.38 1.83", "Se -2.27 -1.25 -1.58"], "top_of_the_path": ["Zr 2.46 2.16 0.84", "Mo 2.07 -0.93 0.12", "Se 3.97 -1.33 1.71", "Se 3.86 -1.32 -1.62", "Se -3.98 1.49 -1.67", "Mo 5.66 -0.37 -0.04", "Mo -0.47 -0.91 0.06", "Mo -2.44 2.56 0.03", "Se -2.48 4.37 1.73", "Se -2.44 4.35 -1.69", "Mo -0.17 2.21 0.15", "Se 0.68 0.39 1.94", "Se 0.86 0.58 -1.54", "Mo -0.82 5.22 0.04", "Se 0.80 4.12 1.74", "Se 0.82 3.94 -1.47", "Mo 4.60 2.70 -0.23", "Se 5.87 1.51 1.59", "Se 5.92 1.40 -1.86", "Mo 2.57 5.18 0.01", "Se 4.23 4.33 1.69", "Se 4.21 4.51 -1.84", "Mo 0.85 -3.27 0.03", "Se -2.28 -1.40 1.70", "Se -2.20 -1.35 -1.67"]}, "run_times": ["relaxation with r²SCAN+rVV10 in our DFT code (3 atoms): 7 s on 8 vCPUs (AMD EPYC).", "starting structures, relaxed by the learned potential PET-MAD-S 1.6 (77 atoms): 75 s on 4 vCPUs (AMD EPYC).", "r²SCAN+rVV10 relaxations in our DFT code, with searches for lower electronic states, 48 runs (77 to 78 atoms): 185 to 2,347 s each on 16 vCPUs (AMD EPYC, AMD EPYC 9755, Intel Xeon).", "a search for resting places and paths, by the learned potential PET-MAD-S 1.6 (78 atoms): 2,752 s on 8 vCPUs (AMD EPYC).", "r²SCAN+rVV10 climbing elastic band in our DFT code, with a search for lower electronic states at its top, 19 runs (78 atoms): 870 to 9,653 s each on 16 vCPUs (AMD EPYC, AMD EPYC 9755, Intel Xeon).", "single points in our DFT code, with searches for lower electronic states, by r²SCAN+rVV10, rev-vdW-DF2, RPBE, 6 runs (1 to 78 atoms): 116 to 2,094 s each on 16 vCPUs (AMD EPYC, AMD EPYC 9755, Intel Xeon).", "HSE06+rVV10 single point in our DFT code, started from r²SCAN+rVV10's, with searches for lower electronic states, 3 runs (78 atoms): 79 to 117 s each on one H100.", "single points in our DFT code, with searches for lower electronic states, by r²SCAN+rVV10 (77 atoms): 450 s on 16 vCPUs (AMD EPYC 9755).", "HSE06+rVV10 single point in our DFT code, started from r²SCAN+rVV10's, with searches for lower electronic states, 2 runs (1 to 77 atoms): 15 to 102 s each on one H200.", "r²SCAN+rVV10 single points of the free atom in our DFT code, from 2 starts of its spin, with searches for lower electronic states (1 atoms): 251 s on 8 vCPUs (Intel Xeon).", "rev-vdW-DF2 single points of the free atom in our DFT code, from 2 starts of its spin, with searches for lower electronic states (1 atoms): 97 s on 8 vCPUs (AMD EPYC).", "RPBE single points of the free atom in our DFT code, from 2 starts of its spin, with searches for lower electronic states (1 atoms): 145 s on 8 vCPUs (Intel Xeon).", "HSE06+rVV10 single points of the free atom in our DFT code, from 2 starts of its spin, with searches for lower electronic states (1 atoms): 185 s on 8 vCPUs (AMD EPYC).", "r²SCAN+rVV10 relaxation of the solid metal in our DFT code (2 atoms): 18 s on 8 vCPUs (Intel Xeon)."]}